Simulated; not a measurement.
{"formula": "HoCo2In", "space_group": "Pmma", "property": "magnetic moments under pressure", "method": {"name": "r²SCAN, from cells of slightly less and more volume with the shape and atoms relaxed, at 0 K", "program": "our DFT code", "known_error": "In our tests of r²SCAN on three strongly magnetic metals, the net moment's fall with pressure was within 12% of the measured one in two of them, but three times too small in YFe₂, and in 29 crystals whose d ln m/d ln V was 1 or more, another meta-GGA found no magnetic order in half, and typically differed by a factor of two in the rest; none of those tests used our PAW files with 4f in the core."}, "notes": ["The remaining notes are on the crystal's structure and ground state.", "Ho is calculated as trivalent, with its 4f electrons held in the core, so their moment and levels are left out. Its PAW file is pslibrary's, regenerated with an added f projector that was set by agreement with VASP.", "r²SCAN puts the magnetic metals Cr, Fe and Co too low in energy beside many of their compounds, so one that has been made can seem unstable, most of all where that element is among its competing phases.", "r²SCAN can give a metal moments that are too large, or that the real one lacks, and can choose the wrong order."], "caution": "Some of these results are doubtful; see the notes after them.", "values": {"log_moment_slope_with_log_volume": 0.53, "hydrostatic_bulk_modulus_GPa": 99.0}, "structure": {"cell": {"a": 4.958, "b": 3.982, "c": 7.231}, "sites": [["Ho", "2e", 0.25, 0, 0.2882], ["Co", "2b", 0, 0.5, 0], ["Co", "2e", 0.25, 0, 0.9161], ["In", "2f", 0.25, 0.5, 0.6461]], "relaxed_in": "r²SCAN", "starting_structure": "a calculated one from the Materials Project"}, "ground_state": {"method": "r²SCAN", "program": "our DFT code", "energy_above_hull_meV_per_atom": 4, "magnetic_order_without_4f_moments": "antiferromagnetic", "kind_of_order_is_decided_in_this_method": false}, "notes_on_the_results": {"notes": ["With 2% less and more volume (steps of 0.02 in ln V), and the shape and atoms relaxed, in the same magnetic order, the pressure changes by +2.07 and −1.89 GPa, which is a bulk modulus of 99.0 GPa. Each 1% of volume changes a by 0.35%, b by 0.23% and c by 0.42%.", "The integral of the spin density's size, which is 1.04 μB per atom, changes by −1.09% when squeezed and by +1.04% when stretched, so d ln m/d ln V is 0.53.", "Its elastic constants didn't settle whether the structure is mechanically stable, and these results are for it with its symmetry kept.", "The remaining notes are on the crystal's structure and ground state.", "The magnetic order is undecided, since the lowest states are too close to rank with confidence."]}, "run_times": {"this_property": ["Our DFT code, r²SCAN relaxation in a fixed cell, 6 runs (16 atoms, 330 k-points, spin-polarised): from 42 s (2 steps) to 67 s (4 steps) on 16 vCPUs (AMD EPYC), summing to 5.8 min."]}}